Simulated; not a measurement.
{"formula": "Sc3MgO", "space_group": "Cm", "property": "electric field gradients and quadrupole couplings", "method": {"name": "r²SCAN", "program": "dft", "known_error": "In our tests on 74 crystals, none a known magnet or with a U, 83 quadrupole couplings lay typically 10% from the measured ones, but small ones can be far off, and in four salts with nearly degenerate d orbitals Fe's Mössbauer splittings were mostly 1.6 to 3 times too large."}, "notes": ["The gradients are for atoms at rest. Vzz is the tensor's principal value of largest size. A coupling is the size of eQVzz/h, for the isotope's tabulated quadrupole moment Q (Stone, IAEA, INDC(NDS)-0833, 2021). A site's number counts its element's sites in the structure's order.", "The gradients are those of the magnetic state, whose order, uneven filling of the orbitals or slight distortion can give a site a gradient or an asymmetry that the structure's symmetry forbids. Where it makes a site's atoms differ, the largest is given. An NQR line leaves out the hyperfine field of that order, which would split it."], "caution": "The crystal's structure or ground state is in some doubt; see the notes after the results.", "values": {"sites": {"Sc1": {"Vzz_1e21_V_per_m2": -4.42, "asymmetry": 0.11, "Vzz_axis": "towards a neighbouring O", "isotope": "45Sc", "quadrupole_coupling_size_MHz": 23.5, "highest_NQR_line_MHz": 5.03}, "Sc2": {"Vzz_1e21_V_per_m2": -6.42, "asymmetry": 0.11, "Vzz_axis": "towards a neighbouring O", "isotope": "45Sc", "quadrupole_coupling_size_MHz": 34.2, "highest_NQR_line_MHz": 7.31}, "Sc3": {"Vzz_1e21_V_per_m2": -1.4, "asymmetry": 0.77, "Vzz_axis": "at 15° to its shortest bond (to O)", "isotope": "45Sc", "quadrupole_coupling_size_MHz": 7.42, "highest_NQR_line_MHz": 1.49}, "Sc4": {"Vzz_1e21_V_per_m2": -5.83, "asymmetry": 0.04, "Vzz_axis": "towards a neighbouring O", "isotope": "45Sc", "quadrupole_coupling_size_MHz": 31.0, "highest_NQR_line_MHz": 6.64}, "Mg1": {"Vzz_1e21_V_per_m2": 1.03, "asymmetry": 0.32, "isotope": "25Mg", "quadrupole_coupling_size_MHz": 4.98, "highest_NQR_line_MHz": 1.46}, "Mg2": {"Vzz_1e21_V_per_m2": 0.72, "asymmetry": 0.51, "isotope": "25Mg", "quadrupole_coupling_size_MHz": 3.48, "highest_NQR_line_MHz": 0.999}, "O1": {"Vzz_1e21_V_per_m2": -0.89, "asymmetry": 0.11, "isotope": "17O", "quadrupole_coupling_size_MHz": 0.55, "highest_NQR_line_MHz": 0.165}, "O2": {"Vzz_1e21_V_per_m2": -0.77, "asymmetry": 0.7, "isotope": "17O", "quadrupole_coupling_size_MHz": 0.475, "highest_NQR_line_MHz": 0.132}}}, "structure": {"cell": {"a": 10.578, "b": 6.518, "c": 7.735, "beta": 132.57}, "sites": [["Sc", "2a", 0, 0, 0], ["Sc", "2a", 0.0794, 0, 0.6494], ["Sc", "4b", 0.2336, 0.2527, 0.4835], ["Sc", "4b", 0.3357, 0.2528, 0.1648], ["Mg", "2a", 0.5037, 0, 0.9944], ["Mg", "2a", 0.5735, 0, 0.6536], ["O", "2a", 0.0336, 0, 0.3238], ["O", "2a", 0.1865, 0, 0.9856]], "relaxed_in": "r²SCAN", "starting_structure": "a calculated one from the Alexandria database"}, "ground_state": {"method": "r²SCAN", "program": "dft", "energy_above_hull_meV_per_atom": 56, "magnetic_order": "ferromagnetic", "kind_of_order_is_decided_in_this_method": false}, "notes_on_the_results": {"notes": ["At Mg1, Mg2, O1 and O2, a coarser mesh of k-points may change the gradient by up to a quarter, or by 0.04 × 10²¹ V/m² where it is small.", "The remaining notes are on the crystal's structure and ground state.", "The crystal lies 56 meV per atom above another structure of this formula, one from OQMD in space group Pm-3m.", "The magnetic order is undecided, since the lowest states are too close to rank with confidence. DFT often gives a metal weak moments that the real one lacks, so this one's may not be real."]}, "run_times": {"this_property": ["r²SCAN single point with electric field gradients, 2 runs (10 atoms, spin-polarised): 2.5 min (10×10×10 k-mesh) and 3.8 min (2,028 k-points) on 16 vCPUs (AMD EPYC)."]}}